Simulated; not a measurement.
{"material": "amorphous Mg₀.₉Ga₀.₁O₁.₀₅ on GaN", "family": "amorphous insulators on GaN and silicon carbide", "design": {"channel": "GaN", "host": "Mg", "guest": "Ga", "share": 0.1, "nitrogen": 0}, "what": "one cell of amorphous Mg₀.₉Ga₀.₁O₁.₀₅", "formula": "Ga6Mg58O67", "method": "Quenched from the melt with the learned potential PET-MAD, which also gave the vibrations, and relaxed with its cell in r²SCAN (our DFT code). The gap with vibrations is from one snapshot, so its difference from the gap at rest is noisy. A gap is at Γ. It passes over one filled level for every 20 anions, and up to as many empty ones that are spread over fewer than ten atoms. The optical permittivity is from r²SCAN in VASP.", "check_against_measurements": {"summary": "Barriers for holes were compared with 18 photoemission values from three groups, mostly of simple oxides on GaN. A change of insulator within one group's values was 0.63 eV off, against 1.03 eV for predicting no change, but among the metal oxides alone it was hardly better than predicting no change. Barriers for electrons failed the same check (1.6 eV off, no better than no change), and oxynitrides, the interface's own dipole and the other properties are unchecked.", "properties": {"barrier for holes": {"bar": "missed, with an error in a change of 0.63 eV, where 0.5 was allowed and predicting no change gives 1.03", "least_change_taken_as_resolved": "0.65 eV"}}, "failed": {"barrier for electrons": "an error in a change of 1.63 eV, against a bar of 0.50 and 1.60 for predicting no change"}}, "known_limit": "Against 12 measured cases on GaN and SiC, ten of this method's conduction edges were within about 0.8 eV, as often high as low. MgO's was about 3 eV too low, and that of an oxide of Al and Ti 1.5 eV too high. So a change in the barrier for electrons between insulators was no better than predicting none.", "caveats": ["By our own rule, a cell is partly crystallised if its cations' strongest Bragg peak is over half a perfect crystal's. Glassy ones have 0.15 to 0.4 of it, and some lie between.", "The hybrid's gaps of these glasses can miss those of real films by about 2 eV either way. Silica's is 9.9 eV against a measured 8.9 (Afanas'ev and Stesmans, 2000), and MgO's barriers on GaN are 2.3 eV for holes and 0.1 for electrons, against a measured 1.2 and 2.8 (Supardan and colleagues, 2019)."], "quench_ps": 14.7, "partly_crystallised": false, "density_g_cm3": 3.126, "optical_permittivity_zz": 2.927, "gap_ev": {"r2scan": 3.215, "hse06": 4.198, "dielectric_dependent_pbe0": 5.796, "dielectric_dependent_pbe0_with_vibrations": 5.618}, "cations": {"Ga": {"anions_around": 4.167, "median_bond_angstrom": 1.867}, "Mg": {"anions_around": 4.5, "median_bond_angstrom": 2.007}}, "largest_force_left_ev_angstrom": 0.037, "structure_from_learned_potential": {"lattice_angstrom": [[11.551, 0.0, 0.0], [0.0, 11.551, 0.0], [0.0, 0.0, 11.551]], "sites_fractional": [["O", 0.6499, 0.8007, 0.127], ["Mg", 0.7539, 0.5625, 0.9395], ["Mg", 0.8057, 0.9816, 0.5815], ["O", 0.2627, 0.7658, 0.1081], ["Mg", 0.9143, 0.8942, 0.2022], ["O", 0.3678, 0.4907, 0.7145], ["Mg", 0.129, 0.1649, 0.1566], ["O", 0.0894, 0.5561, 0.6826], ["Mg", 0.1808, 0.7228, 0.4722], ["O", 0.6954, 0.3357, 0.6673], ["O", 0.3976, 0.0054, 0.2066], ["Mg", 0.0297, 0.5701, 0.8395], ["O", 0.7561, 0.7335, 0.9134], ["O", 0.753, 0.8434, 0.4501], ["Mg", 0.8187, 0.2593, 0.5671], ["Mg", 0.0723, 0.3962, 0.6291], ["O", 0.1767, 0.507, 0.109], ["O", 0.2761, 0.8834, 0.9087], ["O", 0.7543, 0.2604, 0.1619], ["Mg", 0.2252, 0.2359, 0.4417], ["O", 0.5092, 0.3304, 0.2323], ["Mg", 0.4882, 0.4319, 0.0988], ["O", 0.1528, 0.0002, 0.1317], ["Mg", 0.3092, 0.6018, 0.0563], ["O", 0.8625, 0.0972, 0.4474], ["O", 0.8774, 0.5772, 0.0695], ["Mg", 0.3591, 0.2614, 0.9855], ["Mg", 0.2512, 0.6273, 0.7221], ["Mg", 0.0131, 0.4706, 0.1008], ["O", 0.6232, 0.0302, 0.0613], ["O", 0.5136, 0.801, 0.3109], ["Mg", 0.1117, 0.2071, 0.8643], ["Mg", 0.6893, 0.8871, 0.985], ["Mg", 0.9759, 0.3224, 0.3398], ["Mg", 0.6169, 0.7352, 0.8116], ["Mg", 0.6882, 0.7693, 0.2912], ["O", 0.9097, 0.4832, 0.3056], ["O", 0.4622, 0.6696, 0.9702], ["Mg", 0.4739, 0.6003, 0.6338], ["Mg", 0.0259, 0.7127, 0.6504], ["O", 0.5645, 0.6973, 0.5261], ["Mg", 0.9085, 0.2192, 0.0879], ["Mg", 0.1566, 0.7712, 0.9695], ["Mg", 0.2909, 0.0344, 0.8243], ["O", 0.2743, 0.3948, 0.3621], ["Mg", 0.2065, 0.4425, 0.9413], ["O", 0.8507, 0.4987, 0.8146], ["O", 0.0118, 0.2889, 0.7467], ["O", 0.0963, 0.0553, 0.5409], ["Ga", 0.0139, 0.0588, 0.4054], ["O", 0.6028, 0.574, 0.7643], ["O", 0.0143, 0.6765, 0.481], ["O", 0.8572, 0.7451, 0.2611], ["O", 0.2828, 0.2456, 0.1425], ["Mg", 0.6852, 0.3209, 0.018], ["O", 0.4981, 0.4661, 0.476], ["Ga", 0.4084, 0.7974, 0.8892], ["Mg", 0.5894, 0.2493, 0.767], ["Mg", 0.2026, 0.3797, 0.2104], ["Mg", 0.3279, 0.3233, 0.7126], ["Mg", 0.4032, 0.1815, 0.2494], ["Ga", 0.831, 0.5907, 0.2241], ["Ga", 0.5392, 0.0977, 0.9477], ["O", 0.4659, 0.2445, 0.649], ["O", 0.855, 0.1185, 0.6776], ["Mg", 0.3708, 0.7406, 0.2303], ["Mg", 0.3041, 0.9754, 0.0677], ["O", 0.1813, 0.7967, 0.6362], ["Mg", 0.4264, 0.4532, 0.3192], ["O", 0.7734, 0.5773, 0.5459], ["O", 0.2525, 0.2901, 0.8587], ["Mg", 0.7348, 0.4947, 0.6913], ["Mg", 0.5762, 0.6453, 0.1104], ["O", 0.6921, 0.2821, 0.434], ["O", 0.6412, 0.0187, 0.304], ["O", 0.0351, 0.4274, 0.9354], ["Mg", 0.4624, 0.5285, 0.8622], ["Mg", 0.0209, 0.145, 0.6613], ["Ga", 0.8559, 0.8364, 0.7925], ["Mg", 0.6339, 0.5649, 0.4419], ["O", 0.8502, 0.9523, 0.9052], ["O", 0.091, 0.1841, 0.34], ["O", 0.9519, 0.3637, 0.5109], ["Mg", 0.3102, 0.4626, 0.5189], ["Mg", 0.6968, 0.1162, 0.4231], ["O", 0.3183, 0.6332, 0.5226], ["O", 0.0388, 0.16, 0.0004], ["Mg", 0.9204, 0.5308, 0.4703], ["O", 0.0165, 0.9116, 0.3362], ["Mg", 0.4237, 0.7476, 0.4482], ["O", 0.219, 0.3308, 0.5837], ["O", 0.3601, 0.1356, 0.4139], ["Mg", 0.4403, 0.0899, 0.5646], ["Mg", 0.9171, 0.7969, 0.4165], ["O", 0.5479, 0.8787, 0.878], ["O", 0.1996, 0.6188, 0.8942], ["Mg", 0.586, 0.9136, 0.442], ["O", 0.7105, 0.8421, 0.7063], ["Mg", 0.5776, 0.9695, 0.7233], ["O", 0.0172, 0.8265, 0.0751], ["O", 0.431, 0.5771, 0.1938], ["Mg", 0.9049, 0.7322, 0.9991], ["O", 0.1283, 0.0609, 0.7751], ["O", 0.4043, 0.0021, 0.7083], ["Mg", 0.7278, 0.0918, 0.1771], ["Mg", 0.5709, 0.3284, 0.5448], ["Mg", 0.3358, 0.9698, 0.3636], ["O", 0.882, 0.0447, 0.1396], ["O", 0.6341, 0.4887, 0.0322], ["O", 0.9334, 0.864, 0.6455], ["O", 0.3737, 0.4444, 0.9828], ["O", 0.0278, 0.3191, 0.176], ["O", 0.261, 0.8077, 0.3463], ["O", 0.9822, 0.735, 0.8387], ["Mg", 0.6715, 0.3428, 0.2801], ["Mg", 0.3435, 0.859, 0.6443], ["O", 0.4057, 0.7308, 0.7396], ["Mg", 0.0046, 0.9976, 0.021], ["Mg", 0.1466, 0.8515, 0.2135], ["O", 0.6762, 0.5837, 0.2753], ["Ga", 0.9164, 0.3579, 0.853], ["O", 0.636, 0.096, 0.8189], ["O", 0.5403, 0.2659, 0.9453], ["O", 0.4198, 0.9094, 0.5001], ["Mg", 0.0944, 0.9378, 0.6607], ["Mg", 0.7183, 0.7373, 0.5745], ["O", 0.6232, 0.0362, 0.5584], ["Mg", 0.8056, 0.1067, 0.8375], ["O", 0.8181, 0.2592, 0.9288], ["Mg", 0.5483, 0.9333, 0.1902], ["O", 0.3812, 0.0897, 0.9593]]}, "structure_after_r2scan": {"lattice_angstrom": [[11.422, -0.135, 0.176], [-0.135, 11.392, 0.11], [0.176, 0.11, 11.845]], "sites_fractional": [["O", 0.6468, 0.7928, 0.1197], ["Mg", 0.7655, 0.5579, 0.9478], ["Mg", 0.7995, 0.9687, 0.6057], ["O", 0.2641, 0.7723, 0.1023], ["Mg", 0.8942, 0.8987, 0.215], ["O", 0.3649, 0.4923, 0.7102], ["Mg", 0.1326, 0.1675, 0.1539], ["O", 0.0878, 0.5589, 0.6923], ["Mg", 0.1844, 0.7275, 0.4704], ["O", 0.6956, 0.3364, 0.6628], ["O", 0.3994, 0.0084, 0.204], ["Mg", 0.0329, 0.5764, 0.8494], ["O", 0.7516, 0.729, 0.9174], ["O", 0.7725, 0.861, 0.4784], ["Mg", 0.8202, 0.2619, 0.5634], ["Mg", 0.074, 0.401, 0.6323], ["O", 0.176, 0.5068, 0.1112], ["O", 0.2647, 0.8813, 0.9009], ["O", 0.7517, 0.2688, 0.1578], ["Mg", 0.2363, 0.2417, 0.4395], ["O", 0.5111, 0.333, 0.2301], ["Mg", 0.4797, 0.4282, 0.0965], ["O", 0.1534, 0.0027, 0.1276], ["Mg", 0.3074, 0.6044, 0.0469], ["O", 0.8806, 0.1481, 0.4181], ["O", 0.8728, 0.5749, 0.0823], ["Mg", 0.358, 0.2587, 0.9799], ["Mg", 0.2505, 0.6285, 0.7237], ["Mg", 0.011, 0.4666, 0.1108], ["O", 0.6206, 0.0331, 0.0622], ["O", 0.507, 0.7965, 0.3032], ["Mg", 0.1092, 0.2018, 0.8601], ["Mg", 0.6851, 0.8928, 0.9836], ["Mg", 0.9685, 0.3009, 0.3466], ["Mg", 0.6102, 0.7332, 0.8186], ["Mg", 0.6603, 0.7324, 0.2739], ["O", 0.9232, 0.4804, 0.308], ["O", 0.461, 0.6699, 0.9471], ["Mg", 0.4758, 0.6058, 0.6287], ["Mg", 0.0252, 0.7058, 0.6402], ["O", 0.5761, 0.7006, 0.5117], ["Mg", 0.9089, 0.2209, 0.0867], ["Mg", 0.1456, 0.7695, 0.9706], ["Mg", 0.29, 0.0345, 0.8206], ["O", 0.2819, 0.4018, 0.3612], ["Mg", 0.2027, 0.4376, 0.9467], ["O", 0.8514, 0.5009, 0.8168], ["O", 0.0126, 0.2898, 0.7501], ["O", 0.0825, 0.0446, 0.5402], ["Ga", 0.0191, 0.063, 0.402], ["O", 0.6006, 0.5789, 0.7492], ["O", 0.0181, 0.6776, 0.4777], ["O", 0.8344, 0.7403, 0.277], ["O", 0.2886, 0.254, 0.1392], ["Mg", 0.68, 0.3181, 0.0166], ["O", 0.4979, 0.4659, 0.4791], ["Ga", 0.3983, 0.8012, 0.8768], ["Mg", 0.5872, 0.2481, 0.7646], ["Mg", 0.2039, 0.3818, 0.2171], ["Mg", 0.3243, 0.3221, 0.7099], ["Mg", 0.4038, 0.1853, 0.2455], ["Ga", 0.8336, 0.5828, 0.2357], ["Ga", 0.538, 0.0924, 0.9456], ["O", 0.4635, 0.2414, 0.6508], ["O", 0.8576, 0.1164, 0.6705], ["Mg", 0.3621, 0.7378, 0.2275], ["Mg", 0.3053, 0.9678, 0.0678], ["O", 0.1804, 0.7964, 0.6308], ["Mg", 0.4391, 0.4599, 0.3173], ["O", 0.784, 0.5792, 0.551], ["O", 0.2517, 0.2894, 0.8577], ["Mg", 0.7389, 0.4949, 0.6952], ["Mg", 0.5648, 0.6482, 0.0734], ["O", 0.6897, 0.2891, 0.4304], ["O", 0.6511, 0.0137, 0.306], ["O", 0.0282, 0.4301, 0.9446], ["Mg", 0.4581, 0.5237, 0.8508], ["Mg", 0.0262, 0.1509, 0.654], ["Ga", 0.8589, 0.8277, 0.8114], ["Mg", 0.6469, 0.5534, 0.4546], ["O", 0.8462, 0.9537, 0.909], ["O", 0.1141, 0.1833, 0.3381], ["O", 0.9599, 0.3656, 0.5163], ["Mg", 0.3167, 0.4643, 0.5161], ["Mg", 0.7101, 0.1193, 0.4189], ["O", 0.3208, 0.6369, 0.5194], ["O", 0.0403, 0.1611, 0.9996], ["Mg", 0.928, 0.5271, 0.4673], ["O", 0.0082, 0.9165, 0.334], ["Mg", 0.4303, 0.7465, 0.4432], ["O", 0.219, 0.3295, 0.5825], ["O", 0.3693, 0.1376, 0.4124], ["Mg", 0.447, 0.0876, 0.5602], ["Mg", 0.9145, 0.7945, 0.4174], ["O", 0.5415, 0.8846, 0.8823], ["O", 0.2036, 0.618, 0.8957], ["Mg", 0.6031, 0.9097, 0.4468], ["O", 0.7068, 0.8434, 0.7149], ["Mg", 0.5747, 0.9698, 0.7257], ["O", 0.005, 0.828, 0.0965], ["O", 0.4329, 0.581, 0.1811], ["Mg", 0.8937, 0.7363, 0.0209], ["O", 0.1301, 0.0642, 0.7662], ["O", 0.4036, 0.999, 0.7039], ["Mg", 0.7225, 0.0994, 0.1752], ["Mg", 0.5704, 0.3253, 0.5447], ["Mg", 0.3427, 0.9705, 0.3608], ["O", 0.8763, 0.0475, 0.1413], ["O", 0.6296, 0.4891, 0.0245], ["O", 0.9346, 0.8485, 0.6702], ["O", 0.3726, 0.4447, 0.9782], ["O", 0.0247, 0.3106, 0.1815], ["O", 0.255, 0.8118, 0.3398], ["O", 0.9876, 0.7388, 0.8758], ["Mg", 0.6737, 0.3557, 0.2777], ["Mg", 0.3432, 0.8596, 0.6353], ["O", 0.4061, 0.736, 0.7312], ["Mg", 0.0025, 0.9979, 0.032], ["Mg", 0.1371, 0.8565, 0.2143], ["O", 0.6777, 0.5499, 0.2893], ["Ga", 0.9183, 0.3594, 0.8553], ["O", 0.6374, 0.0955, 0.8172], ["O", 0.5386, 0.2635, 0.9407], ["O", 0.4255, 0.9084, 0.4938], ["Mg", 0.0908, 0.9348, 0.6661], ["Mg", 0.7218, 0.7369, 0.585], ["O", 0.6284, 0.0403, 0.558], ["Mg", 0.8085, 0.1085, 0.8331], ["O", 0.8152, 0.2567, 0.9281], ["Mg", 0.5503, 0.9331, 0.1948], ["O", 0.3777, 0.0847, 0.9549]]}, "run_times": ["r²SCAN and HSE06 on the channel's crystal in our DFT code (4 atoms): 11 s on 16 vCPUs (Intel Xeon).", "melt, quench and vibrations of the glass with PET-MAD, 6 runs (131 atoms): 2,876 to 3,607 s each on 4 vCPUs (AMD EPYC).", "r²SCAN relaxation of the glass in our DFT code, 6 runs (131 atoms): 133 to 671 s each on 16 vCPUs (AMD EPYC, Intel Xeon).", "levels of the glass in our DFT code, once with HSE06 and twice with dielectric-dependent PBE0, 6 runs (131 atoms): 381 to 1,175 s each on 16 vCPUs (AMD EPYC).", "melt and quench of the insulator on the channel with PET-MAD, 10 runs (308 atoms): 598 to 1,970 s each on 16 vCPUs (AMD EPYC, Intel Xeon).", "r²SCAN relaxation of the stack in our DFT code, 10 runs (398 atoms): 412 to 1,269 s each on 16 vCPUs (Intel Xeon)."]}